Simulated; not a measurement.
{"formula": "Cs2Rb2BeSb2", "space_group": "R-3m", "property": "spin–orbit splittings at the band edges", "method": {"name": "r²SCAN with spin–orbit coupling", "program": "dft", "known_error": "In our tests on 11 semiconductors with no atom heavier than tellurium, r²SCAN's split-off energies were typically 5% under the measured ones (in Carrier and Wei, arXiv:cond-mat/0403409), while its gaps are usually too narrow, and its spin splittings have had only one test against measurement (Sakano et al., arXiv:1205.3005)."}, "notes": ["The bands, and so the gap, were made self-consistent with spin–orbit coupling, with no atom moved.", "The crystal has an inversion, which with time reversal keeps every level twofold, so no band's spins are split.", "The remaining notes are on the crystal's structure and ground state.", "The gap in r²SCAN+rVV10 is typically 20 to 30% too narrow, by our tests."], "values": {"r²SCAN_gap_without_the_coupling_eV": 1.33, "r²SCAN_gap_with_the_coupling_eV": 1.3, "valence_top_at": "Γ", "conduction_bottom_at": "Γ", "valence_spin_splitting_meV": 0, "valence_spin_splitting_coefficient_α_eV_Å": 0, "conduction_spin_splitting_meV": 0, "conduction_spin_splitting_coefficient_α_eV_Å": 0}, "structure": {"cell": {"a": 6.189, "c": 29.685}, "sites": [["Cs", "6c", 0, 0, 0.2063], ["Rb", "6c", 0, 0, 0.3665], ["Be", "3a", 0, 0, 0], ["Sb", "6c", 0, 0, 0.0764]], "relaxed_in": "r²SCAN+rVV10", "starting_structure": "a calculated one from the Open Quantum Materials Database"}, "ground_state": {"method": "r²SCAN+rVV10", "program": "dft", "energy_above_hull_meV_per_atom": 9, "magnetic_order": "none"}, "notes_on_the_results": {"notes": ["Without the coupling, neither edge is a threefold level that lies clear of the other bands, so no split-off energy is given."]}, "run_times": {"this_property": ["r²SCAN single point, 2 runs (7 atoms): 7 s (108 k-points) and 8 s (32 k-points) on 4 vCPUs.", "r²SCAN single point with band energies, 2 runs (7 atoms, 32 k-points): 5 s (bands at 19 k-points) and 7 s (bands at 40 k-points) on 4 vCPUs (AMD EPYC).", "r²SCAN+SOC single point with band energies (7 atoms, 32 k-points, with a search for the band edges over many further k-points): 6 s on 16 vCPUs (AMD EPYC).", "Together these used 3.4 vCPU-minutes."]}}